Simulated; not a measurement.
{"formula": "Sr4YIn5", "space_group": "P4/mmm", "property": "electric field gradients and quadrupole couplings", "method": {"name": "r²SCAN", "program": "dft", "known_error": "In our tests on 74 crystals, 83 quadrupole couplings of various elements lay typically 10% from the measured ones, and within 25% four times in five, though small ones can be far off."}, "notes": ["The gradients are for atoms at rest. Vzz is the tensor's principal value of largest size. A coupling is the size of eQVzz/h, for the isotope's tabulated quadrupole moment Q (Stone, IAEA, INDC(NDS)-0833, 2021). A site's number counts its element's sites in the structure's order.", "Spin–orbit coupling is left out, which can move the gradients at and beside In. In our tests it moved some heavy elements' by next to nothing, and Bi's in Bi₂Se₃ by over half."], "caution": "Some of these results are doubtful; see the notes after them.", "structure": {"cell": {"a": 3.973, "c": 20.177}, "sites": [["Sr", "2g", 0, 0, 0.1907], ["Sr", "2g", 0, 0, 0.397], ["Y", "1a", 0, 0, 0], ["In", "1d", 0.5, 0.5, 0.5], ["In", "2h", 0.5, 0.5, 0.0833], ["In", "2h", 0.5, 0.5, 0.2946]], "relaxed_in": "r²SCAN", "starting_structure": "a calculated one from the Alexandria database"}, "values": {"sites": {"Sr1": {"Vzz_1e21_V_per_m2": -1.4, "asymmetry": 0.0, "isotope": "87Sr", "quadrupole_coupling_size_MHz": 10.3, "highest_NQR_line_MHz": 1.72}, "Sr2": {"Vzz_1e21_V_per_m2": null}, "Y": {"Vzz_1e21_V_per_m2": 4.73, "asymmetry": 0.0}, "In1": {"Vzz_1e21_V_per_m2": 0.68, "asymmetry": 0.0, "Vzz_axis": "along c", "isotope": "115In", "quadrupole_coupling_size_MHz": 12.8, "highest_NQR_line_MHz": 2.13}, "In2": {"Vzz_1e21_V_per_m2": 1.93, "asymmetry": 0.0, "Vzz_axis": "along c (towards a neighbouring In)", "isotope": "115In", "quadrupole_coupling_size_MHz": 36.0, "highest_NQR_line_MHz": 6.0}, "In3": {"Vzz_1e21_V_per_m2": -3.25, "asymmetry": 0.0, "Vzz_axis": "along c", "isotope": "115In", "quadrupole_coupling_size_MHz": 60.7, "highest_NQR_line_MHz": 10.1}}}, "ground_state": {"method": "r²SCAN", "program": "dft", "energy_above_hull_meV_per_atom": 24, "magnetic_order": "none"}, "notes_on_the_results": {"notes": ["In 10²¹ V/m², Vzz comes out as −0.23 (asymmetry 0.00) at Sr2. That isn't given as a value, since it changes much with the k-points.", "At In1, a coarser mesh of k-points changes the gradient by 7%.", "By Löwdin's projections, In1's p orbital along the axis of Vzz holds 0.69 electrons, and the two across it 0.70 each on average; In2's p orbital along the axis of Vzz holds 0.72 electrons, and the two across it 0.77 each on average; In3's p orbital along the axis of Vzz holds 0.76 electrons, and the two across it 0.69 each on average. These counts move charge from anions to cations, so they compare only between sites with like neighbours, and to about 0.03 electron. In our tests an imbalance of under 0.2 electron followed the gradient poorly.", "At Sr1 and Y, a coarser mesh of k-points may change the gradient by up to a quarter, or by 0.04 × 10²¹ V/m² where it is small."]}, "run_times": {"this_property": ["r²SCAN single point with electric field gradients, 2 runs (10 atoms): 10 s (576 k-points) and 20 s (1,350 k-points) on 16 vCPUs (AMD EPYC).", "r²SCAN single point (10 atoms, 324 k-points): 30 s on 4 vCPUs (AMD EPYC).", "Together these used 10 vCPU-minutes."]}}